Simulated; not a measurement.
{"formula": "CsDy2CuS4", "space_group": "Cmcm", "property": "band gap", "method": {"name": "HSE06, without phonons or spin–orbit coupling", "program": "our DFT code", "known_error": "In our tests on 80 compounds of Cu or Ag, HSE06 missed the measured gap by 0.35 eV on average, and was usually too narrow."}, "notes": ["Real 4f levels can lie within the gap, and absorb light below it.", "Coordinates of k are in the reciprocal axes of the conventional cell.", "The remaining notes are on the crystal's structure and ground state.", "Dy is calculated as trivalent, with its 4f electrons held in the core, so their moment and levels are left out. Its PAW file is pslibrary's, regenerated with an added f projector that was set by agreement with VASP."], "values": {"band_gap_eV": 1.98, "gap_type": "indirect", "valence_top_at": "zone-boundary point k = (0, 1, 0.5)", "conduction_bottom_at": "zone-boundary point k = (0, 1, 0)", "least_direct_gap_eV": 2.03, "least_direct_gap_at": "zone-boundary point k = (0, 1, 0)"}, "structure": {"cell": {"a": 3.995, "b": 14.025, "c": 13.821}, "sites": [["Cs", "4c", 0, 0.1052, 0.25], ["Dy", "8f", 0, 0.3658, 0.061], ["Cu", "4c", 0, 0.8306, 0.25], ["S", "4a", 0, 0, 0], ["S", "4c", 0, 0.4161, 0.25], ["S", "8f", 0, 0.2561, 0.6057]], "relaxed_in": "r²SCAN", "starting_structure": "a calculated one from the Alexandria database"}, "ground_state": {"method": "r²SCAN", "program": "our DFT code", "energy_above_hull_meV_per_atom": 0, "band_gap_eV": 1.25, "magnetic_order_without_4f_moments": "none"}, "notes_on_the_results": {"notes": ["At their nearest, the two edges' k-points lie 0.23 Å⁻¹ apart."]}, "run_times": {"this_property": ["Our DFT code, HSE06 single point with band energies (16 atoms, 40 k-points, bands at 3 k-points): 2.4 min on 32 vCPUs (Intel Xeon)."]}}